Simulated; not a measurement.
{"formula": "ZrTi7Co5", "space_group": "Imm2", "property": "magnetic ground state among collinear orders", "method": {"name": "r²SCAN", "program": "dft", "known_error": "On metals of V to Ni other than oxides and halides in our tests, it told rightly whether a magnet has a net moment or is an antiferromagnet in 82 of 96, made strong magnets' net moments 14% too large on average, and gave moments to 13 of 22 that have no magnetic order. Its competing phases and elements may have used any of our builds. Put on one zero, their energies agreed within 0.13 meV per atom in nine of ten, but about one magnetic run in fifty ended in another state."}, "notes": ["The moments are spins alone, and a site's is that within a sphere whose radius is about 0.4 of its atom's shortest bond.", "A label such as Ti1 counts that element's sites, in the structure's order.", "r²SCAN puts the magnetic metals Cr, Fe and Co too low in energy beside many of their compounds, so one that has been made can seem unstable, most of all where that element is among its competing phases.", "Plain r²SCAN's moments in the antiferromagnetic metals that we tested were about right where the measured ones are large, but 1 to 2 μB too high where those are about 2 μB or less. Plain r²SCAN also gives moments, small or large, to many metals that have no magnetic order."], "caution": "Some of these results are doubtful; see the notes after them.", "values": {"magnetic_order": "antiferromagnetic", "kind_of_order_is_decided_in_this_method": false, "net_moment_μB_per_formula_unit": 0.0, "site_moments_μB": {"Zr": [0.15, -0.15], "Ti1": [0.24, -0.24], "Ti2": [0.56, -0.56], "Ti3": [0.3, -0.3], "Ti4": [0.11, -0.11], "Ti5": [0.26, -0.26], "Co1": [1.43, -1.43], "Co2": [0.92, -0.92]}, "list_of_orders": [{"order": "parallel spins (0.1 μB on Ti)", "energy_meV_per_magnetic_atom": 0}, {"order": "the ground state's order (spins opposed in none of the Co2–Co2 pairs at 2.50 Å and all of the Co2–Ti2 pairs at 2.67 Å)", "energy_meV_per_magnetic_atom": 0.6}, {"order": "spins opposed in none of the Co2–Co2 pairs at 2.50 Å and half of the Co2–Ti2 pairs at 2.67 Å (0.2 μB on Ti)", "energy_meV_per_magnetic_atom": 4.5}, {"order": "spins opposed in all of the Co2–Co2 pairs at 2.50 Å (no moment on Ti)", "energy_meV_per_magnetic_atom": 13.2}]}, "structure": {"cell": {"a": 5.058, "b": 8.679, "c": 8.637}, "sites": [["Zr", "2a", 0, 0, 0], ["Ti", "2a", 0, 0, 0.3301], ["Ti", "2a", 0, 0, 0.6471], ["Ti", "2b", 0, 0.5, 0.2746], ["Ti", "4d", 0, 0.3035, 0.5206], ["Ti", "4d", 0, 0.3439, 0.9914], ["Co", "2b", 0, 0.5, 0.7404], ["Co", "8e", 0.2466, 0.2514, 0.2572]], "relaxed_in": "r²SCAN", "starting_structure": "a calculated one from the Alexandria database"}, "ground_state": {"method": "r²SCAN", "program": "dft", "energy_above_hull_meV_per_atom": 147}, "notes_on_the_results": {"notes": ["By their coarse meshes of k-points, the list's energies can be several meV off.", "The magnetic order is undecided, since the lowest states are too close to rank with confidence. One of them has a net moment of 1.6 μB per formula unit, and the values are for another. Spins are parallel out to 2.56 Å, and opposed in 2/3 of the Co2–Co2 pairs at 4.32 Å and in none of the Co1–Co2 pairs at 4.36 Å. The spins form alternating (001) layers, 4.3 Å apart.", "This is the lowest state found from 17 collinear starts. The list's distances and energies, per Co, are from rougher runs with fewer k-points, on the structure relaxed from parallel spins. With the two compared states relaxed and with the full k-points, this state lies 1.2 meV per Co below parallel spins. The list leaves out further states, from +14.9 up."]}}